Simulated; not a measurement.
{"series": "on bare hexagonal La₂O₃(0001): HfL₄ dissociates at its bond to L", "what_changes": "the ligand L", "about": "These values are gathered from the members' own records, and the series may have further members that aren't given here. A pair of members is compared in the methods that have both. The methods disagree on it if two put it in opposite orders, each by more than any stated margin, and it's otherwise too close to tell if one is within that margin. Signs are counted likewise. A percentage is null where the mean size is within the margin. Agreement between methods doesn't show that they're right.", "quantities": [{"quantity": "the barrier from the lowest earlier minimum on the surface to the saddle, in eV", "methods_and_checks": ["Plane-wave PAW DFT on slabs in the DFT code, with no zero-point terms. A learned potential proposed the structures, r²SCAN+rVV10 converged them, and any other method is a single point on those. This sort of step missed our check against measurements. Against 2 measured activation energies of water's and methanol's sticking on Si(001), with zero-point terms added, r²SCAN+rVV10 was off by 0.45 eV on average (123% of their mean size), and too low in each. On the same structures the error was 0.27 eV (74%) in HSE06-D3(BJ), 0.33 eV (92%) in rev-vdW-DF2, 0.15 eV (40%) in RPBE. An apparent activation energy of sticking is only a rough measure of the saddle's energy from the gas. No precursor was checked. RPBE has no dispersion term, so can put a state that dispersion binds, as it does a large adsorbed molecule, far too high. The methods' agreement is therefore also counted without it."], "members": [{"member": "Cl", "note": "Its own record lists a doubt. Its saddle is very loose, or another motion's.", "r²SCAN+rVV10": 0.71, "HSE06-D3(BJ)": 0.68, "rev-vdW-DF2": 0.6, "RPBE": 0.32, "ωB97M-V": 0.81}, {"member": "NMe₂", "note": "Its own record lists a doubt. Its saddle is very loose, or another motion's.", "r²SCAN+rVV10": 1.03, "HSE06-D3(BJ)": 1.01, "rev-vdW-DF2": 0.92, "RPBE": 0.56, "ωB97M-V": 1.14}], "agreement": {"margin": 0.03, "all methods but RPBE": {"on_each_member's_sign": {"agree": 2, "disagree": 0}, "on_each_pair's_order": {"agree": 1, "disagree": 0}}, "all methods": {"on_each_member's_sign": {"agree": 2, "disagree": 0}, "on_each_pair's_order": {"agree": 1, "disagree": 0}}, "HSE06-D3(BJ) against r²SCAN+rVV10": {"on_each_member's_sign": {"agree": 2, "disagree": 0}, "on_each_pair's_order": {"agree": 1, "disagree": 0}, "mean_difference": -0.025, "mean_absolute_difference_as_percent_of_the_mean_size": 2.9, "mean_absolute_difference_in_changes_between_members_as_percent_of_their_mean_size": 3.1}, "rev-vdW-DF2 against r²SCAN+rVV10": {"on_each_member's_sign": {"agree": 2, "disagree": 0}, "on_each_pair's_order": {"agree": 1, "disagree": 0}, "mean_difference": -0.11, "mean_absolute_difference_as_percent_of_the_mean_size": 12.6, "mean_absolute_difference_in_changes_between_members_as_percent_of_their_mean_size": 0.0}, "ωB97M-V against r²SCAN+rVV10": {"on_each_member's_sign": {"agree": 2, "disagree": 0}, "on_each_pair's_order": {"agree": 1, "disagree": 0}, "mean_difference": 0.105, "mean_absolute_difference_as_percent_of_the_mean_size": 12.1, "mean_absolute_difference_in_changes_between_members_as_percent_of_their_mean_size": 3.1}, "RPBE against r²SCAN+rVV10": {"on_each_member's_sign": {"agree": 2, "disagree": 0}, "on_each_pair's_order": {"agree": 1, "disagree": 0}, "mean_difference": -0.43, "mean_absolute_difference_as_percent_of_the_mean_size": 49.4, "mean_absolute_difference_in_changes_between_members_as_percent_of_their_mean_size": 25.0}}}, {"quantity": "the largest rise on the whole way from the reactants to the products, any desorption included, in eV", "methods_and_checks": ["Plane-wave PAW DFT on slabs in the DFT code, with no zero-point terms. A learned potential proposed the structures, r²SCAN+rVV10 converged them, and any other method is a single point on those. This sort of step missed our check against measurements. Against 2 measured activation energies of water's and methanol's sticking on Si(001), with zero-point terms added, r²SCAN+rVV10 was off by 0.45 eV on average (123% of their mean size), and too low in each. On the same structures the error was 0.27 eV (74%) in HSE06-D3(BJ), 0.33 eV (92%) in rev-vdW-DF2, 0.15 eV (40%) in RPBE. An apparent activation energy of sticking is only a rough measure of the saddle's energy from the gas. No precursor was checked. RPBE has no dispersion term, so can put a state that dispersion binds, as it does a large adsorbed molecule, far too high. The methods' agreement is therefore also counted without it."], "members": [{"member": "Cl", "note": "Its own record lists a doubt. Its saddle is very loose, or another motion's.", "r²SCAN+rVV10": 0.71, "HSE06-D3(BJ)": 0.68, "rev-vdW-DF2": 0.6, "RPBE": 0.32, "ωB97M-V": 0.81}, {"member": "NMe₂", "note": "Its own record lists a doubt. Its saddle is very loose, or another motion's.", "r²SCAN+rVV10": 1.03, "HSE06-D3(BJ)": 1.01, "rev-vdW-DF2": 0.92, "RPBE": 1.06, "ωB97M-V": 1.14}], "agreement": {"margin": 0.03, "all methods but RPBE": {"on_each_member's_sign": {"agree": 2, "disagree": 0}, "on_each_pair's_order": {"agree": 1, "disagree": 0}}, "all methods": {"on_each_member's_sign": {"agree": 2, "disagree": 0}, "on_each_pair's_order": {"agree": 1, "disagree": 0}}, "HSE06-D3(BJ) against r²SCAN+rVV10": {"on_each_member's_sign": {"agree": 2, "disagree": 0}, "on_each_pair's_order": {"agree": 1, "disagree": 0}, "mean_difference": -0.025, "mean_absolute_difference_as_percent_of_the_mean_size": 2.9, "mean_absolute_difference_in_changes_between_members_as_percent_of_their_mean_size": 3.1}, "rev-vdW-DF2 against r²SCAN+rVV10": {"on_each_member's_sign": {"agree": 2, "disagree": 0}, "on_each_pair's_order": {"agree": 1, "disagree": 0}, "mean_difference": -0.11, "mean_absolute_difference_as_percent_of_the_mean_size": 12.6, "mean_absolute_difference_in_changes_between_members_as_percent_of_their_mean_size": 0.0}, "ωB97M-V against r²SCAN+rVV10": {"on_each_member's_sign": {"agree": 2, "disagree": 0}, "on_each_pair's_order": {"agree": 1, "disagree": 0}, "mean_difference": 0.105, "mean_absolute_difference_as_percent_of_the_mean_size": 12.1, "mean_absolute_difference_in_changes_between_members_as_percent_of_their_mean_size": 3.1}, "RPBE against r²SCAN+rVV10": {"on_each_member's_sign": {"agree": 2, "disagree": 0}, "on_each_pair's_order": {"agree": 1, "disagree": 0}, "mean_difference": -0.18, "mean_absolute_difference_as_percent_of_the_mean_size": 24.1, "mean_absolute_difference_in_changes_between_members_as_percent_of_their_mean_size": 131.2}}}, {"quantity": "the saddle's energy from the gas, in eV", "methods_and_checks": ["Plane-wave PAW DFT on slabs in the DFT code, with no zero-point terms. A learned potential proposed the structures, r²SCAN+rVV10 converged them, and any other method is a single point on those. This sort of step missed our check against measurements. Against 2 measured activation energies of water's and methanol's sticking on Si(001), with zero-point terms added, r²SCAN+rVV10 was off by 0.45 eV on average (123% of their mean size), and too low in each. On the same structures the error was 0.27 eV (74%) in HSE06-D3(BJ), 0.33 eV (92%) in rev-vdW-DF2, 0.15 eV (40%) in RPBE. An apparent activation energy of sticking is only a rough measure of the saddle's energy from the gas. No precursor was checked. RPBE has no dispersion term, so can put a state that dispersion binds, as it does a large adsorbed molecule, far too high. The methods' agreement is therefore also counted without it."], "members": [{"member": "Cl", "note": "Its own record lists a doubt. Its saddle is very loose, or another motion's.", "r²SCAN+rVV10": -2.17, "HSE06-D3(BJ)": -2.65, "rev-vdW-DF2": -1.8, "RPBE": -0.65, "ωB97M-V": -2.17}, {"member": "NMe₂", "note": "Its own record lists a doubt. Its saddle is very loose, or another motion's.", "r²SCAN+rVV10": -1.63, "HSE06-D3(BJ)": -2.07, "rev-vdW-DF2": -1.22, "RPBE": 1.06, "ωB97M-V": -1.66}], "agreement": {"margin": 0.03, "all methods but RPBE": {"on_each_member's_sign": {"agree": 2, "disagree": 0}, "on_each_pair's_order": {"agree": 1, "disagree": 0}}, "all methods": {"on_each_member's_sign": {"agree": 1, "disagree": 1}, "on_each_pair's_order": {"agree": 1, "disagree": 0}}, "HSE06-D3(BJ) against r²SCAN+rVV10": {"on_each_member's_sign": {"agree": 2, "disagree": 0}, "on_each_pair's_order": {"agree": 1, "disagree": 0}, "mean_difference": -0.46, "mean_absolute_difference_as_percent_of_the_mean_size": 24.2, "mean_absolute_difference_in_changes_between_members_as_percent_of_their_mean_size": 7.4}, "rev-vdW-DF2 against r²SCAN+rVV10": {"on_each_member's_sign": {"agree": 2, "disagree": 0}, "on_each_pair's_order": {"agree": 1, "disagree": 0}, "mean_difference": 0.39, "mean_absolute_difference_as_percent_of_the_mean_size": 20.5, "mean_absolute_difference_in_changes_between_members_as_percent_of_their_mean_size": 7.4}, "ωB97M-V against r²SCAN+rVV10": {"on_each_member's_sign": {"agree": 2, "disagree": 0}, "on_each_pair's_order": {"agree": 1, "disagree": 0}, "mean_difference": -0.015, "mean_absolute_difference_as_percent_of_the_mean_size": 0.8, "mean_absolute_difference_in_changes_between_members_as_percent_of_their_mean_size": 5.6}, "RPBE against r²SCAN+rVV10": {"on_each_member's_sign": {"agree": 1, "disagree": 1}, "on_each_pair's_order": {"agree": 1, "disagree": 0}, "mean_difference": 2.1, "mean_absolute_difference_as_percent_of_the_mean_size": 110.8, "mean_absolute_difference_in_changes_between_members_as_percent_of_their_mean_size": 216.7}}}, {"quantity": "the adsorption energy, in eV", "methods_and_checks": ["Plane-wave PAW DFT on slabs in the DFT code, with no zero-point terms. A learned potential proposed the structures, r²SCAN+rVV10 converged them, and any other method is a single point on those. This sort of step missed our check against measurements. Against 2 measured activation energies of water's and methanol's sticking on Si(001), with zero-point terms added, r²SCAN+rVV10 was off by 0.45 eV on average (123% of their mean size), and too low in each. On the same structures the error was 0.27 eV (74%) in HSE06-D3(BJ), 0.33 eV (92%) in rev-vdW-DF2, 0.15 eV (40%) in RPBE. An apparent activation energy of sticking is only a rough measure of the saddle's energy from the gas. No precursor was checked. RPBE has no dispersion term, so can put a state that dispersion binds, as it does a large adsorbed molecule, far too high. The methods' agreement is therefore also counted without it."], "members": [{"member": "Cl", "note": "Its own record lists a doubt.", "r²SCAN+rVV10": -2.88, "HSE06-D3(BJ)": -3.34, "rev-vdW-DF2": -2.39, "RPBE": -0.97, "ωB97M-V": -2.98}, {"member": "NMe₂", "note": "Its own record lists a doubt.", "r²SCAN+rVV10": -2.66, "HSE06-D3(BJ)": -3.09, "rev-vdW-DF2": -2.14, "RPBE": 0.5, "ωB97M-V": -2.8}], "agreement": {"margin": 0.03, "all methods but RPBE": {"on_each_member's_sign": {"agree": 2, "disagree": 0}, "on_each_pair's_order": {"agree": 1, "disagree": 0}}, "all methods": {"on_each_member's_sign": {"agree": 1, "disagree": 1}, "on_each_pair's_order": {"agree": 1, "disagree": 0}}, "HSE06-D3(BJ) against r²SCAN+rVV10": {"on_each_member's_sign": {"agree": 2, "disagree": 0}, "on_each_pair's_order": {"agree": 1, "disagree": 0}, "mean_difference": -0.445, "mean_absolute_difference_as_percent_of_the_mean_size": 16.1, "mean_absolute_difference_in_changes_between_members_as_percent_of_their_mean_size": 13.6}, "rev-vdW-DF2 against r²SCAN+rVV10": {"on_each_member's_sign": {"agree": 2, "disagree": 0}, "on_each_pair's_order": {"agree": 1, "disagree": 0}, "mean_difference": 0.505, "mean_absolute_difference_as_percent_of_the_mean_size": 18.2, "mean_absolute_difference_in_changes_between_members_as_percent_of_their_mean_size": 13.6}, "ωB97M-V against r²SCAN+rVV10": {"on_each_member's_sign": {"agree": 2, "disagree": 0}, "on_each_pair's_order": {"agree": 1, "disagree": 0}, "mean_difference": -0.12, "mean_absolute_difference_as_percent_of_the_mean_size": 4.3, "mean_absolute_difference_in_changes_between_members_as_percent_of_their_mean_size": 18.2}, "RPBE against r²SCAN+rVV10": {"on_each_member's_sign": {"agree": 1, "disagree": 1}, "on_each_pair's_order": {"agree": 1, "disagree": 0}, "mean_difference": 2.54, "mean_absolute_difference_as_percent_of_the_mean_size": 91.5, "mean_absolute_difference_in_changes_between_members_as_percent_of_their_mean_size": 568.2}}}, {"quantity": "the reaction energy, in eV", "methods_and_checks": ["Plane-wave PAW DFT on slabs in the DFT code, with no zero-point terms. A learned potential proposed the structures, r²SCAN+rVV10 converged them, and any other method is a single point on those. This sort of step missed our check against measurements. Against 2 measured activation energies of water's and methanol's sticking on Si(001), with zero-point terms added, r²SCAN+rVV10 was off by 0.45 eV on average (123% of their mean size), and too low in each. On the same structures the error was 0.27 eV (74%) in HSE06-D3(BJ), 0.33 eV (92%) in rev-vdW-DF2, 0.15 eV (40%) in RPBE. An apparent activation energy of sticking is only a rough measure of the saddle's energy from the gas. No precursor was checked. RPBE has no dispersion term, so can put a state that dispersion binds, as it does a large adsorbed molecule, far too high. The methods' agreement is therefore also counted without it."], "members": [{"member": "Cl", "note": "Its own record lists a doubt.", "r²SCAN+rVV10": -3.07, "HSE06-D3(BJ)": -3.61, "rev-vdW-DF2": -2.53, "RPBE": -1.12, "ωB97M-V": -3.04}, {"member": "NMe₂", "note": "Its own record lists a doubt. In RPBE another of its products lies lower.", "r²SCAN+rVV10": -1.86, "HSE06-D3(BJ)": -2.39, "rev-vdW-DF2": -1.35, "RPBE": 1.07, "ωB97M-V": -1.9}], "agreement": {"margin": 0.03, "all methods but RPBE": {"on_each_member's_sign": {"agree": 2, "disagree": 0}, "on_each_pair's_order": {"agree": 1, "disagree": 0}}, "all methods": {"on_each_member's_sign": {"agree": 1, "disagree": 1}, "on_each_pair's_order": {"agree": 1, "disagree": 0}}, "HSE06-D3(BJ) against r²SCAN+rVV10": {"on_each_member's_sign": {"agree": 2, "disagree": 0}, "on_each_pair's_order": {"agree": 1, "disagree": 0}, "mean_difference": -0.535, "mean_absolute_difference_as_percent_of_the_mean_size": 21.7, "mean_absolute_difference_in_changes_between_members_as_percent_of_their_mean_size": 0.8}, "rev-vdW-DF2 against r²SCAN+rVV10": {"on_each_member's_sign": {"agree": 2, "disagree": 0}, "on_each_pair's_order": {"agree": 1, "disagree": 0}, "mean_difference": 0.525, "mean_absolute_difference_as_percent_of_the_mean_size": 21.3, "mean_absolute_difference_in_changes_between_members_as_percent_of_their_mean_size": 2.5}, "ωB97M-V against r²SCAN+rVV10": {"on_each_member's_sign": {"agree": 2, "disagree": 0}, "on_each_pair's_order": {"agree": 1, "disagree": 0}, "mean_difference": -0.005, "mean_absolute_difference_as_percent_of_the_mean_size": 1.4, "mean_absolute_difference_in_changes_between_members_as_percent_of_their_mean_size": 5.8}, "RPBE against r²SCAN+rVV10": {"on_each_member's_sign": {"agree": 1, "disagree": 1}, "on_each_pair's_order": {"agree": 1, "disagree": 0}, "mean_difference": 2.44, "mean_absolute_difference_as_percent_of_the_mean_size": 99.0, "mean_absolute_difference_in_changes_between_members_as_percent_of_their_mean_size": 81.0}}}]}